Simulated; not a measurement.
{"formula": "Li6AlSb3", "space_group": "P2_1/m", "property": "relaxed structure and formation energy", "method": {"name": "r²SCAN", "program": "dft", "known_error": "On compounds other than oxides and halides in our tests, it missed measured formation enthalpies by 0.06 eV per atom and volumes by 1.6% on average. Its competing phases and elements may have used any of our builds. Put on one zero, their energies agreed within 0.13 meV per atom in nine of ten, but about one magnetic run in fifty ended in another state."}, "notes": ["A learned potential took the relaxation's first steps, and DFT finished it. No distortion of lower symmetry was looked for, except any that an order of spins or orbitals brings, so the crystal may be unstable against one.", "The values with spin–orbit coupling rest on a further run, with no atom moved. All the others leave it out.", "The hull is built from a list of measured and predicted phases of these elements, in the same method. Most of those were relaxed by a learned potential and then loosely by DFT, which in a few left the potential's cell as it was.", "A label such as Li1 counts that element's sites, in the structure's order.", "The formation energy is relative to bcc Li, fcc Al and rhombohedral Sb."], "caution": "Some of these results are doubtful; see the notes after them.", "structure": {"cell": {"a": 8.681, "b": 4.634, "c": 10.921, "beta": 101.19}, "sites": [["Li", "2e", 0.0157, 0.25, 0.385], ["Li", "2e", 0.3622, 0.25, 0.0234], ["Li", "2e", 0.2866, 0.25, 0.6431], ["Li", "2e", 0.4264, 0.25, 0.3865], ["Li", "2e", 0.6757, 0.25, 0.1941], ["Li", "2e", 0.8907, 0.25, 0.0104], ["Al", "2e", 0.8063, 0.25, 0.7338], ["Sb", "2e", 0.101, 0.25, 0.8324], ["Sb", "2e", 0.5637, 0.25, 0.8376], ["Sb", "2e", 0.7477, 0.25, 0.4943]], "relaxed_in": "r²SCAN", "before_relaxation": {"source": "a guess, made by putting other elements into another crystal's structure, and relaxing or resizing it with learned potentials", "space_group": "P2_1/m", "cell": {"a": 8.755, "b": 4.63, "c": 10.754, "beta": 102.02}, "sites": [["Li", "2e", 0.0154, 0.25, 0.3857], ["Li", "2e", 0.2876, 0.25, 0.0724], ["Li", "2e", 0.2964, 0.25, 0.6563], ["Li", "2e", 0.4177, 0.25, 0.3988], ["Li", "2e", 0.6386, 0.25, 0.1316], ["Li", "2e", 0.9053, 0.25, 0.0195], ["Al", "2e", 0.8071, 0.25, 0.7337], ["Sb", "2e", 0.103, 0.25, 0.8336], ["Sb", "2e", 0.5734, 0.25, 0.8487], ["Sb", "2e", 0.7446, 0.25, 0.4901]]}}, "values": {"formation_energy_eV_per_atom": -0.583, "energy_above_hull_meV_per_atom": 75, "cohesive_energy_eV_per_atom": 2.65, "band_gap_eV": 0.43, "gap_is_direct": false, "least_direct_gap_eV": 1.01, "density_g_per_cm3": 3.34, "volume_Å3_per_atom": 21.55, "magnetic_order": "none", "formation_energy_with_spin_orbit_eV_per_atom": -0.583, "band_gap_with_spin_orbit_eV": 0.34, "least_direct_gap_with_spin_orbit_eV": 0.95, "dimensions_of_bonding": 3, "is_polar": false, "nearest_neighbours_Å": {"Al–Sb": 2.57, "Li–Sb": 2.74, "Li–Li": 2.9}, "neighbours": {"Li1": "5 Sb (1 at 2.81, 2 at 3.21 and 2 at 3.33 Å), 2 Al at 3.20 Å and 2 Li at 3.27 and 3.30 Å", "Li2": "4 Sb (1 at 2.77, 2 at 2.78 and 1 at 2.93 Å) and 5 Li (1 at 2.99, 2 at 3.16 and 2 at 3.29 Å)", "Li3": "4 Sb (2 at 2.74, 1 at 2.86 and 1 at 2.88 Å) and 4 Li (2 at 2.90, 1 at 3.26 and 1 at 3.30 Å)", "Li4": "5 Sb (1 at 2.81, 2 at 3.18 and 2 at 3.38 Å), 2 Al at 3.19 Å and 7 Li at 3.26 to 3.56 Å", "Li5": "8 Li at 2.90 to 3.30 Å and 5 Sb (2 at 3.07, 2 at 3.09 and 1 at 3.22 Å) [1 more Sb at 3.83 Å]", "Li6": "4 Sb (2 at 2.88, 1 at 2.91 and 1 at 3.09 Å), 1 Al at 2.97 Å and 5 Li (1 at 2.99, 2 at 3.03 and 2 at 3.16 Å)", "Al": "3 Sb (1 at 2.57 and 2 at 2.58 Å) and 5 Li (1 at 2.97, 2 at 3.19 and 2 at 3.20 Å)", "Sb1 and Sb2": "1 Al at 2.58 Å and 9 Li at 2.77 to 3.38 Å [more Li from 3.83 Å]", "Sb3": "1 Al at 2.57 Å and 9 Li (4 at 2.74 to 2.81 and 5 at 3.18 to 3.22 Å)"}, "lowest_mixture_of_other_formulas": [{"formula": "Li3AlSb2", "space_group": "I-42d", "share_of_atoms": 0.6, "formation_energy_eV_per_atom": -0.602, "structure_is_from": "our own calculations"}, {"formula": "Li3Sb", "space_group": "P6_3/mmc", "share_of_atoms": 0.4, "formation_energy_eV_per_atom": -0.742, "structure_is_from": "the Materials Project"}], "energy_above_that_mixture_meV_per_atom": 75}, "notes_on_the_results": {"notes": ["With a gap as narrow as this crystal's, r²SCAN can put the wrong valley lowest, as it does in Ge.", "The crystal's relaxation moved far from the starting structure.", "No moments survive from a start with parallel spins.", "The band gap is indirect, from a point near k = (0.42, 0, −0.36) to a point near k = (0, 0.45, 0). The least direct gap lies at a point near k = (0, 0.36, 0). Here k is in the reciprocal axes of the conventional cell.", "In r²SCAN, a gap as narrow as this crystal's is often half the real one, or less."]}, "run_times": {"relaxation_and_ground_state": ["The learned potential PET-MAD, first guess at the structure, which DFT may not use (20 atoms): 8 s on 4 vCPUs (AMD EPYC).", "r²SCAN single point, 2 runs (20 atoms): 19 s (30 k-points) and 25 s (24 k-points, spin-polarised) on 4 vCPUs (Intel Xeon).", "r²SCAN single point (20 atoms, 96 k-points): 15 s on 16 vCPUs (Intel Xeon).", "r²SCAN relaxation (20 atoms, 48 k-points, 9 steps): 17 s on 16 vCPUs (Intel Xeon).", "r²SCAN single point with band energies, 3 runs (20 atoms, 60 k-points): from 13 s (bands at 39 k-points) to 19 s (bands at 46 k-points) on 16 vCPUs (Intel Xeon), summing to 48 s.", "r²SCAN+SOC single point with band energies (20 atoms, 30 k-points, bands at 15 k-points): 23 s on 16 vCPUs (Intel Xeon).", "Together these used 31 vCPU-minutes."]}}